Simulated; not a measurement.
{"formula": "Y2Ga6Al", "space_group": "P-3m1", "property": "optical response and colour of a metal", "method": {"name": "r²SCAN", "program": "dft", "known_error": "In our tests on 21 metals, its reflectance near 633 nm missed the measured one by 4 percentage points in the median, but by 19 to 28 in copper, TiN and AuAl₂, and in an earlier test by 38 in VN."}, "notes": ["The spectrum is that of independent particles, without local fields or spin–orbit coupling. The free electrons' damping isn't calculated, but taken as 0.1 eV. The transitions between bands are smeared by 0.1 eV, and their lifetimes, which would smooth peaks and dips, are left out.", "A reflectance is a flat surface's at normal incidence, and the colour is that of its mirror reflection in daylight. They and ε are means over polarisations. The film is free-standing and has that mean ε, and the sunlight is AM1.5G. The sphere is far smaller than the wavelength, and a value for a range is a mean over photon energy. The dip is the lowest clear local minimum from 390 to 750 nm, and its place is only rough.", "The lowest plasmon is taken as the first energy at which ε₁ rises through zero with an ε₂ under 2, or under 5 if that zero is sharp. The strongest peak of energy loss can lie far higher. Over 8 eV ε₁ often grazes zero, so the plasmon can be many eV wide, and another zero could have counted. Its energy hasn't been tested against measurement."], "values": {"unscreened_plasma_energy_of_free_electrons_eV": 4.79, "least_unscreened_plasma_energy_over_polarisations_eV": 4.0, "polarisation_of_plasmon_and_onset": "across c", "lowest_plasmon_eV": 14.28, "interband_onset_eV": null, "reflectance_percent": {"450 nm": 63, "550 nm": 65, "633 nm": 63, "650 nm": 63}, "permittivity_at_633_nm": {"ε1": -4.2, "ε2": 29}, "dip_in_reflectance": {"wavelength_nm": 440, "reflectance_percent": 62}, "interband_ε2": {"0.5 eV": 95, "0.75 eV": 77, "1 eV": 51, "1.25 eV": 44, "1.5 eV": 35, "2 eV": 29, "3 eV": 22, "5 eV": 6.3}, "plasmonic_quality_−ε1/ε2_at_633_nm": 0.15, "colour_CIELAB": {"L*": 84, "a*": -2, "b*": 1, "C*": 2}, "sunlight_absorbed_by_an_opaque_piece_percent": 33, "daylight_through_a_10_nm_film_percent": 14, "width_of_hyperbolic_range_eV": 0.0, "absorption_of_a_small_sphere_in_water_um2_per_um3": {"400 to 700 nm": 9.9, "700 to 1350 nm": 3.3}, "mean_interband_ε2_from_800_to_2500_nm": 58}, "structure": {"cell": {"a": 5.903, "c": 5.613}, "sites": [["Y", "2d", "1/3", "2/3", 0.1447], ["Ga", "6i", 0.1805, 0.8195, 0.6659], ["Al", "1a", 0, 0, 0]], "relaxed_in": "r²SCAN", "starting_structure": "a calculated one from the Alexandria database"}, "ground_state": {"method": "r²SCAN", "program": "dft", "energy_above_hull_meV_per_atom": 12, "magnetic_order": "none"}, "notes_on_the_results": {"notes": ["The free electrons' plasma energy is 4.79 eV (5.1 across c and 4.0 along c). The plasmon is given for light polarised across c, where the crystal conducts best. With the transitions between bands, the lowest plasmon lies at 14.28 eV, where that polarisation's ε₁ rises through zero and ε₂, with the free electrons' part, is 0.10.", "For light polarised across c, the ε₂ of the transitions between bands is already over 1 at 0.3 eV, the lowest energy that is looked at, so no onset is given. A clear window, in which it stays under 1 just above the plasmon, is looked for only where the plasmon lies under 5 eV.", "At 633 nm, by axis, ε is −9.3 + 29i across c and 5.9 + 30i along c. Depending on the polarisation, it reflects 66% across c and 57% along c, a contrast of 8 points by the unrounded values.", "The absorption of a small sphere of it in water has no strong, clear peak between 0.5 and 5 eV, but rises to 62 μm² per μm³ by 5 eV. The sphere's plasmon needs ε₁ near −3.5 and a small ε₂.", "From 0.64 eV to 2.51 eV, ε₁ is negative for one polarisation and positive for another. But to count as hyperbolic it has to be larger in size than ε₂ in both, and no such range is 0.05 eV wide. Within that stretch it comes nearest at 1.16 eV, where ε is −25 + 52i across c and 14 + 34i along c."]}, "run_times": {"this_property": ["r²SCAN single point with independent-particle optics (9 atoms, 486 k-points, 60 empty bands): 20 min on 4 vCPUs (AMD EPYC)."]}}